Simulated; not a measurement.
{"formula": "MgTe", "space_group": "P6_3mc", "property": "point defect", "of": {"defect": "I on Te's site"}, "method": {"name": "HSE06 supercell at one k-point, with the atoms held where r²SCAN+rVV10 left them after a search in PBEsol, and corrected for its size", "program": "VASP 6.6.1, with our DFT code for the band gap and the permittivities, and pydefect 0.10.1 for the correction", "known_error": "Twenty donors' levels were 0.13 eV from measured ones on average, but the eight deeper than 0.1 eV were 0.3 off and the worst 1.2."}, "notes": ["Charges from +1 to −1 were calculated, in a supercell of 48 atoms whose images lie 11.8 Å apart. There, at one mean-value k-point, away from Γ, VASP relaxed nine defect structures with PBEsol, and then, with r²SCAN+rVV10, the best at each charge that the defect held. A relaxation stops, often at its first step in the second functional, once it is predicted to gain under 4 meV more in the first or 8 meV in the second, and that gain is counted. One that runs out of steps may have up to 50 meV left. The size correction (after Kumagai and Oba) uses a static permittivity of 7.1 to 7.5 by axis.", "Only the nearest neighbours are listed, so longer bonds may be left out.", "The remaining notes are on the crystal's structure and ground state.", "The gap in r²SCAN+rVV10 is typically 20 to 30% too narrow, by our tests.", "With spin–orbit coupling a gap in r²SCAN+rVV10 is usually too narrow, so it needn't be nearer the real one than the gap without."], "caution": "Some of these results are doubtful; see the notes after them.", "values": {"host_band_gap_eV": 3.38, "stable_charges": null, "transition_levels": [{"charges": "+1/-1", "above_valence_band_eV": null, "below_conduction_band_eV": null}]}, "structure": {"cell": {"a": 4.559, "c": 7.426}, "sites": [["Mg", "2b", "1/3", "2/3", 0], ["Te", "2b", "1/3", "2/3", 0.3762]], "relaxed_in": "r²SCAN+rVV10", "starting_structure": "a measured one from the Crystallography Open Database"}, "ground_state": {"method": "r²SCAN+rVV10", "program": "our DFT code", "energy_above_hull_meV_per_atom": 0, "magnetic_order": "none"}, "notes_on_the_results": {"notes": ["VASP then ran HSE06 on three of the defect's structures and on the perfect cell, with the atoms held. Those are the states that were stable in r²SCAN or might become so, and the hybrid hasn't tested any other charge. The valence-band top is the perfect cell's highest level, moved by r²SCAN's step from its k-point to the true top, and the gap of 3.4 eV is HSE06's by our DFT code. These values leave out spin–orbit coupling, which narrows the ground state's gap by 0.26 eV.", "As the Fermi level rises through the gap, the defect's charge seems to go from +1 to −1. (+1/−1) isn't settled: at a charge of 0, the search for a trapped electron found only one that has at most a quarter of its orbital on any one atom, and whose depth this method can't give. Such a carrier can still be a small polaron that one atom shares with its neighbours. By r²SCAN or r²SCAN+rVV10, with the self-interaction taken out, most that we examined had over two thirds of their orbital on seven atoms. Whatever that state's energy, the charges +1 and −1 cross 3.22 eV above the valence-band top and 0.15 eV below the conduction-band bottom, so the donor level is at least that deep. The charge of −1 may not be stable at all, since the state at a charge of 0 may lie lower.", "Counting from the valence-band top, the study from r²SCAN+rVV10's energies, in the same gap, has (+1/−1) at 3.25 eV.", "At a charge of +1, it has 4 Mg at 2.96 to 3.07 Å, where Te had 4 Mg at 2.79 Å. At a charge of −1, it has 3 Mg at 2.80 to 2.99 Å, where Te had 4 Mg at 2.79 Å, and lies 1.2 Å off the site, and one Mg atom has moved 1.1 Å off its site.", "These further numbers aren't settled. By HSE06's own states, at +1, 0 and −1, (+1/0) lies 0.01 eV inside the conduction band.", "HSE06 often makes so wide a gap too narrow, by a few tenths of an eV or, in the widest, by over 2 eV, so levels may lie further from one edge or both than is given, and one just inside the true gap may be missed."]}, "run_times": {"this_property": ["Our DFT code, r²SCAN single point, 2 runs (4 atoms): 2 s (75 k-points) and 3 s (320 k-points) on 4 vCPUs (AMD EPYC).", "Our DFT code, r²SCAN single point with band energies, 3 runs (4 atoms): from 2 s (75 k-points, bands at 3 k-points) to 5 s (75 k-points, bands at 60 k-points) on 4 vCPUs (AMD EPYC), summing to 10 s.", "Our DFT code, HSE06 single point with band energies (4 atoms, 48 k-points, bands at 3 k-points): 14 s on 16 vCPUs (Intel Xeon).", "Our DFT code, r²SCAN DFPT Γ-point phonons, permittivity and Born charges with their ground state (4 atoms, 75 k-points, 600-point k-mesh for the field's response in a reduced basis): 68 s on 4 vCPUs (AMD EPYC).", "pydefect, finite-size charge corrections, 18 runs: 2 to 3 s each on 4 vCPUs, summing to 44 s.", "Its runs, timed or not, include those on the perfect crystal, and the semilocal search for the defect's structures."]}}